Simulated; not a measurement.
{"formula": "Cs3LiNp3Se8", "space_group": "R-3m", "property": "magnetic ground state among collinear orders", "method": {"name": "r²SCAN+rVV10", "program": "dft", "known_error": "On compounds of Ce, Yb and the actinides in our tests, it told rightly whether a magnet has a net moment or is an antiferromagnet in 29 of 41, and gave moments to 30 of 43 that have no magnetic order."}, "notes": ["The moments are spins alone, and a site's is that within a sphere whose radius is about 0.4 of its atom's shortest bond.", "A label such as Se2 counts that element's sites, in the structure's order.", "The values with spin–orbit coupling rest on a further run, with no atom moved and the spins started along c. All the others leave it out. A small change in an actinide's spin doesn't show that the coupling matters little.", "A partly filled 5f shell has several states in r²SCAN, and a calculation can end in one that is up to 0.1 eV per atom above the lowest, with another gap and another ranking of the magnetic orders.", "The moments on neptunium are the spins alone, without the orbital moment, which opposes the spin and is usually as large or larger. The real moments on neptunium, and their order, may be quite different, or they may vanish.", "The fillings of the 5f orbitals in these states weren't compared, so some of the difference between them may not be a coupling of the spins.", "r²SCAN puts the filled 5f levels of neptunium too high and the empty ones too low, so the real gap may be much wider than r²SCAN's."], "caution": "Some of these results are doubtful; see the notes after them.", "structure": {"cell": {"a": 8.368, "c": 25.001}, "sites": [["Cs", "9d", 0.5, 0, 0.5], ["Li", "3a", 0, 0, 0], ["Np", "9e", 0.5, 0, 0], ["Se", "6c", 0, 0, 0.27], ["Se", "18h", 0.1606, 0.8394, 0.6066]], "relaxed_in": "r²SCAN+rVV10", "starting_structure": "a calculated one from the Alexandria database"}, "values": {"magnetic_order": "antiferromagnetic", "kind_of_order_is_decided_in_this_method": true, "net_moment_μB_per_formula_unit": 0.0, "site_moments_μB": {"Np": [3.06, -3.06], "Se2": [0.1, -0.1, 0.0]}, "with_spin_orbit": {"sizes_of_spin_moments_μB": {"Np": 2.88}}, "without_it_on_the_same_k_points": {"sizes_of_spin_moments_μB": {"Np": 3.06}}, "list_of_orders": [{"order": "the ground state's order (spins opposed in 2/3 of the Np–Np pairs at 4.18 Å, 1/3 at 7.25 Å and 1/3 at 8.68 Å)", "energy_meV_per_magnetic_atom": -34}, {"order": "spins opposed in 2/3 of the Np–Np pairs at 4.18 Å, 2/3 at 7.25 Å and 2/3 at 8.68 Å", "energy_meV_per_magnetic_atom": -27}, {"order": "spins opposed in none of the Np–Np pairs at 4.18 Å, none at 7.25 Å and all at 8.68 Å", "energy_meV_per_magnetic_atom": -0.2}, {"order": "parallel spins", "energy_meV_per_magnetic_atom": 0}]}, "ground_state": {"method": "r²SCAN+rVV10", "program": "dft", "energy_above_hull_meV_per_atom": 60}, "notes_on_the_results": {"notes": ["By their coarse meshes of k-points, the list's energies can be several meV off.", "Spins are opposed in 2/3 of the Np–Np pairs at 4.18 Å. The spins form (110) layers 2.1 Å apart, two up and two down.", "This is the lowest state found from four collinear starts. The list's distances and energies, per Np, are from rougher runs with fewer k-points, on the structure relaxed from parallel spins. With the full k-points, and relaxed only where that promised a gain, this state lies 34 meV per Np below parallel spins. Relaxing this order promised next to no gain, so its structure is the one to which the parallel start relaxed."]}}